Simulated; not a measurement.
{"formula": "Ag2PdGaF6", "space_group": "P-1", "property": "magnetic ordering temperature, exchange couplings and magnons", "method": {"name": "r²SCAN fit to collinear orders' energies, with a classical Monte Carlo", "program": "The DFT code and UppASD 6.0.2", "known_error": "On insulators in our tests, it came within a quarter of the measured ordering temperature for 8 of 17, and was mostly too high."}, "notes": ["These values belong to the calculated collinear order, which may well not be the real one, and another order would have others.", "The couplings are from the energies of collinear orders, with the relaxed crystal held. 20 runs were made, in cells of up to 40 atoms. The k-meshes have 20 to 48 points.", "The model leaves out anisotropy, which can hold a collinear order against a small gain.", "The Curie–Weiss temperature is much rougher than an ordering temperature, and can have the wrong sign where couplings compete.", "A coupling's neighbours are the number of such pairs that an atom of its first site has, on average.", "With the same couplings, quantum spins S would have mean-field and Curie–Weiss temperatures (S + 1)/S times as large as these classical ones.", "The remaining notes are on the crystal's structure and ground state.", "r²SCAN can choose the wrong magnetic order, or give one to a crystal that really has none."], "caution": "Some of these results are doubtful; see the notes after them.", "values": {"neel_temperature_K": null, "mean_field_temperature_K": null, "curie_weiss_temperature_K": -0.2, "model_keeps_the_order": false, "magnon_bandwidth_meV": null, "mean_spins_with_what_they_induce_μB": {"Pd": 1.0}, "chief_couplings": [{"pair": "Pd–Pd", "distance_Å": 5.14, "neighbours": 2, "spins": "parallel", "J_meV": 0.75}, {"pair": "Pd–Pd", "distance_Å": 5.36, "neighbours": 2, "spins": "opposed", "J_meV": -0.51}, {"pair": "Pd–Pd", "distance_Å": 5.55, "neighbours": 2, "spins": "opposed", "J_meV": -0.53}, {"pair": "Pd–Pd", "distance_Å": 5.85, "neighbours": 2, "spins": "parallel", "J_meV": -0.05}, {"pair": "Pd–Pd", "distance_Å": 6.44, "neighbours": 2, "spins": "opposed", "J_meV": 0.3}, {"pair": "Pd–Pd", "distance_Å": 6.8, "neighbours": 2, "spins": "parallel", "J_meV": -0.09}, {"pair": "Pd–Pd", "distance_Å": 7.34, "neighbours": 2, "spins": "opposed", "J_meV": 0.11}]}, "structure": {"cell": {"a": 5.138, "b": 5.361, "c": 5.545, "alpha": 64.87, "beta": 74.03, "gamma": 88.67}, "sites": [["Ag", "2i", 0.1949, 0.8107, 0.4803], ["Pd", "1a", 0, 0, 0], ["Ga", "1e", 0.5, 0.5, 0], ["F", "2i", 0.2326, 0.3816, 0.8838], ["F", "2i", 0.2489, 0.4284, 0.3418], ["F", "2i", 0.4019, 0.8714, 0.8316]], "relaxed_in": "r²SCAN", "starting_structure": "a calculated one from the Alexandria database"}, "ground_state": {"method": "r²SCAN", "program": "dft", "energy_above_hull_meV_per_atom": 59, "magnetic_order": "antiferromagnetic"}, "notes_on_the_results": {"notes": ["They are fitted to E = −Σ J e·e over pairs of unit vectors, so a positive J favours parallel spins. There are 7 couplings, out to 7.3 Å, which take in those of longer bonds. The fit misses the energies by 0.01 meV per spin, where those energies span 3.4 meV per spin.", "All of one atom's couplings add up to: Pd +2.49 meV. In such a sum each counts as positive where it favours this order. In the model, parallel spins lie 1.3 meV per spin above this order, with the structure held.", "Cooled in UppASD, the model ends in a spiral or canted state, 0.07 meV per spin below this order. That gain is 5.6% of the cooled state's energy. In that state the Pd–Pd pairs at 5.55 Å that are opposed in this order have a mean cosine of −0.57, and the Pd–Pd pairs at 6.44 Å that are opposed in this order have a mean cosine of +0.02.", "In a classical Monte Carlo (UppASD) the cooled state orders at 5.4 K, against 10 K in mean field. Since that state isn't the collinear order that was calculated, neither of its temperatures is given as a value.", "The remaining notes are on the crystal's structure and ground state.", "Without a U, the gap in r²SCAN of a compound with moments on an open d shell can be several times too narrow."]}, "run_times": {"this_property": ["r²SCAN single point, 20 runs (spin-polarised): from 9 s (20 atoms, 36 k-points) to 28 s (40 atoms, 24 k-points) on 16 vCPUs (AMD EPYC), summing to 4.8 min.", "UppASD, classical Heisenberg Monte Carlo temperature scan with the model's ground state (2 spins and 14 couplings per cell, supercells of some thousands of spins): 26 s on 16 vCPUs (AMD EPYC).", "Together these used 85 vCPU-minutes."]}}